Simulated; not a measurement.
{"formula": "BaCu2(TeO3)2Cl2", "space_group": "P2_1", "property": "refractive index and optical absorption", "method": {"name": "r²SCAN by independent particles, moved to HSE06's gap, without excitons, local fields, phonons or spin–orbit coupling", "program": "dft", "known_error": "We have no test on magnets, and in our tests on 54 other crystals with direct gaps over 1.2 eV, it missed the refractive index measured below the gap by 3% on average."}, "notes": ["The onsets share the error of HSE06's gap. In our tests on nine magnetic oxides of copper, HSE06's gap was always wider than the measured one, by 1.4 eV on average.", "Coordinates of k are in the reciprocal axes of the conventional cell.", "The remaining notes are on the crystal's structure and ground state.", "r²SCAN can choose the wrong magnetic order, or give one to a crystal that really has none."], "caution": "Some of these results are doubtful; see the notes after them.", "structure": {"cell": {"a": 7.449, "b": 7.489, "c": 8.285, "beta": 97.67}, "sites": [["Ba", "2a", 0.1374, 0, 0.0673], ["Cu", "2a", 0.3095, 0.0272, 0.5976], ["Cu", "2a", 0.36, 0.4989, 0.086], ["Te", "2a", 0.1324, 0.3709, 0.3917], ["Te", "2a", 0.342, 0.6515, 0.767], ["Cl", "2a", 0.1104, 0.2578, 0.7616], ["Cl", "2a", 0.4529, 0.7312, 0.379], ["O", "2a", 0.1228, 0.8456, 0.6336], ["O", "2a", 0.1557, 0.3865, 0.1679], ["O", "2a", 0.1847, 0.1253, 0.3988], ["O", "2a", 0.1988, 0.6624, 0.9412], ["O", "2a", 0.4468, 0.886, 0.7677], ["O", "2a", 0.477, 0.068, 0.066]], "relaxed_in": "r²SCAN", "starting_structure": "a calculated one from the Materials Project"}, "values": {"refractive_index_at_long_wavelengths": 1.93, "electronic_permittivity": 3.72, "refractive_index_at_589_nm": 1.98, "refractive_index_at_589_nm_by_polarisation": {"along b": 1.97, "at 21° from c": 1.97, "at 29° from a": 2.0}, "birefringence_at_long_wavelengths": 0.027, "birefringence_at_589_nm": 0.031, "abbe_number": 23, "onset_of_direct_absorption_at_1_per_μm_eV": 3.38, "onset_above_band_gap_eV": 0.0, "onset_of_direct_absorption_at_10_per_μm_eV": 3.7, "direct_absorption_at_589_nm_per_μm": 0, "efficiency_of_an_ideal_solar_cell_0.5_μm_thick_by_direct_absorption_percent": 1.8}, "ground_state": {"method": "r²SCAN", "program": "dft", "energy_above_hull_meV_per_atom": 0, "magnetic_order": "ferrimagnetic"}, "notes_on_the_results": {"notes": ["Every transition is moved up by 2.04 eV, which makes the least direct gap 3.38 eV, as in HSE06. That is also its band gap.", "The transition across r²SCAN's least direct gap, at the zone-boundary point k = (0.5, 0, 0), is weak: its Kane energy 2|p|²/m is 0.07 eV, as a mean over polarisations. No transition at that point up to 3.0 eV higher has a mean Kane energy of 1 eV.", "The polarisations' onsets lie close together: their spread, from where one reaches 1 per μm to where all do, is 0.06 eV.", "Up to 10 eV, the mean ε₂, smoothed, has peaks of 0.92 at 3.7 eV, 0.94 at 4.9 eV and 3.8 at 7.3 eV.", "The shift exceeds the gap that it corrects, so the strength of the absorption near the edge is uncertain. Where that absorption is strong, the index is uncertain too, even at long wavelengths. In a magnet one shift for all transitions is crude, and those within an ion's own shell, which colour many such crystals, are missing. If p, d or f levels of Te form a band edge, spin–orbit coupling mixes them, which can brighten a weak or forbidden transition, though not one that parity forbids.", "The remaining notes are on the crystal's structure and ground state.", "Its opposed Cu moments are equal, as in an antiferromagnet, and it counts as ferrimagnetic only because no symmetry relates their sites.", "Without a U, the gap in r²SCAN of a compound with moments on an open d shell can be several times too narrow."]}, "run_times": {"this_property": ["HSE06 single point with band energies (26 atoms, 3×3×3 k-mesh, bands at 7 k-points, spin-polarised): 4.5 min on 16 vCPUs (AMD EPYC).", "r²SCAN single point with independent-particle optics, 2 runs (26 atoms, 96 k-points, spin-polarised): 3.3 min (1 k-point for the optics, 46 empty bands) and 29 min (101 empty bands) on 16 vCPUs (AMD EPYC).", "Together these used 9.8 vCPU-hours."]}}